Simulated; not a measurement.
{"formula": "Zn", "space_group": "P6_3/mmc", "property": "a calculation that gave no result", "of": {"calculation": "the vibrations' shifts with pressure"}, "method": {"name": "the vibrations' shifts with pressure, for the crystal as relaxed in r²SCAN", "program": "dft"}, "caution": "Some of these results are doubtful; see the notes after them.", "structure": {"cell": {"a": 2.623, "c": 4.813}, "sites": [["Zn", "2c", "1/3", "2/3", 0.25]], "relaxed_in": "r²SCAN", "starting_structure": "a measured one from the Crystallography Open Database"}, "ground_state": {"method": "r²SCAN", "program": "dft", "energy_above_hull_meV_per_atom": 0, "magnetic_order": "none"}, "notes_on_the_results": {"notes": ["No shifts with pressure are given, since the cell's shape doesn't follow smoothly.", "The remaining notes are on the crystal's structure and ground state.", "Its volume ends 6% smaller than in the measured structure from which it began, which is beyond the usual error."]}, "run_times": {"this_calculation": ["r²SCAN relaxation in a fixed cell, 7 runs (2 atoms, 8,750 k-points, 1 step): 6 to 8 s each on 4 vCPUs (AMD EPYC), summing to 51 s."]}}